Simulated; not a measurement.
{"formula": "Na2AuBi", "space_group": "Cmcm", "property": "band gap", "method": {"name": "HSE06, without phonons or spin–orbit coupling, but for the values that name the coupling", "program": "dft", "known_error": "In our tests on 56 compounds of Tl, Pb or Bi, HSE06 without spin–orbit coupling missed the measured gap by 0.5 eV on average, and was usually too wide."}, "notes": ["HSE06's band edges were sought on its k-mesh, at points where the ground state's bands lie at or near their edges, and where its own levels pointed to a narrower gap. So a place that symmetry doesn't fix is usually taken from those bands, and is only rough.", "The change that spin–orbit coupling makes to the gap is from HSE06 made self-consistent with it.", "The gap with the coupling is the one to compare with measurement.", "In our tests on 16 gaps under 4 eV, HSE06 with the coupling was 0.2 eV narrower than measured on average, and it can be 1 eV narrower in an ionic crystal.", "Coordinates of k are in the reciprocal axes of the conventional cell.", "The remaining notes are on the crystal's structure and ground state.", "The ground state's two gaps alone don't show whether spin–orbit coupling has inverted the bands."], "caution": "Some of these results are doubtful; see the notes after them.", "structure": {"cell": {"a": 9.35, "b": 7.644, "c": 5.822}, "sites": [["Na", "8g", 0.1798, 0.3265, 0.25], ["Au", "4a", 0, 0, 0], ["Bi", "4c", 0, 0.6913, 0.25]], "relaxed_in": "r²SCAN+rVV10", "starting_structure": "a calculated one from the Materials Project"}, "values": {"band_gap_eV": 0.65, "gap_type": "indirect", "valence_top_at": "near k = (0, 0.51, 0)", "conduction_bottom_at": "near k = (0, 0.11, 0)", "least_direct_gap_eV": 0.69, "least_direct_gap_at": "zone-boundary point k = (1, 0, 0)", "band_gap_with_spin_orbit_eV": 0.37, "least_direct_gap_with_spin_orbit_eV": 0.41}, "ground_state": {"method": "r²SCAN+rVV10", "program": "dft", "energy_above_hull_meV_per_atom": 0, "band_gap_eV": 0.49, "band_gap_with_spin_orbit_eV": 0.24, "magnetic_order": "none"}, "notes_on_the_results": {"notes": ["In so narrow a gap the coupling may have inverted the bands, which this calculation doesn't check.", "The remaining notes are on the crystal's structure and ground state.", "Learned potentials relaxed some other structures of this formula and put them higher, and DFT didn't calculate them, so one may still be lower."]}, "run_times": {"this_property": ["HSE06 single point with band energies, 2 runs (8 atoms, bands at 10 k-points): 19 s (54 k-points) and 29 s (105 k-points) on 16 vCPUs (AMD EPYC).", "HSE06+SOC single point with band energies, 2 runs (8 atoms, 54 k-points, bands at 4 k-points): 2.2 to 2.8 min each on 16 vCPUs (AMD EPYC).", "Together these used 93 vCPU-minutes."]}}